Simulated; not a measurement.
{"formula": "Pt5GaBi", "space_group": "P4/mmm", "property": "relaxed structure and formation energy", "method": {"name": "r²SCAN", "program": "dft", "known_error": "On alloys and other crystals with few anions or none in our tests, it missed measured formation enthalpies by 0.05 eV per atom and volumes by 1.5% on average. Its competing phases and elements may have used any of our builds. Put on one zero, their energies agreed within 0.13 meV per atom in nine of ten, but about one magnetic run in fifty ended in another state."}, "notes": ["A learned potential took the relaxation's first steps, and DFT finished it. No distortion of lower symmetry was looked for, except any that an order of spins or orbitals brings, so the crystal may be unstable against one.", "The values with spin–orbit coupling rest on a further run, with no atom moved. All the others leave it out. In our tests on four compounds of Pb, formation energies lay 0.12 eV per atom below measured enthalpies on average without the coupling, and 0.03 below with it.", "The hull is built from a list of measured and predicted phases of these elements, in the same method. Most of those were relaxed by a learned potential and then loosely by DFT, which in a few left the potential's cell as it was.", "In our tests the cohesive energies of 22 transition metals missed by 0.4 eV per atom on average, and a compound carries its elements' errors in proportion.", "Without spin–orbit coupling, which lowers free atoms of Tl, Pb, Bi and Po, the cohesive energy is too high.", "The states at the Fermi level are averaged over about 0.1 eV.", "A label such as Pt1 counts that element's sites, in the structure's order.", "The formation energy is relative to fcc Pt, α-Ga and rhombohedral Bi.", "Our list of phases has no other structure of this formula, so none was compared."], "structure": {"cell": {"a": 3.969, "c": 7.758}, "sites": [["Pt", "1a", 0, 0, 0], ["Pt", "4i", 0, 0.5, 0.2437], ["Ga", "1c", 0.5, 0.5, 0], ["Bi", "1b", 0, 0, 0.5]], "relaxed_in": "r²SCAN", "before_relaxation": {"source": "a guess, made by putting other elements into another crystal's structure, and relaxing or resizing it with learned potentials", "space_group": "P4/mmm", "cell": {"a": 3.959, "c": 7.879}, "sites": [["Pt", "1a", 0, 0, 0], ["Pt", "4i", 0, 0.5, 0.2397], ["Ga", "1c", 0.5, 0.5, 0], ["Bi", "1b", 0, 0, 0.5]]}}, "values": {"formation_energy_eV_per_atom": -0.27, "energy_above_hull_meV_per_atom": 84, "cohesive_energy_eV_per_atom": 5.06, "band_gap_eV": 0.0, "states_at_fermi_level_per_eV_per_atom": 0.31, "unenhanced_sommerfeld_coefficient_mJ_per_K2_per_mol_of_atoms": 0.73, "density_g_per_cm3": 17.04, "volume_Å3_per_atom": 17.46, "magnetic_order": "none", "formation_energy_with_spin_orbit_eV_per_atom": -0.203, "band_gap_with_spin_orbit_eV": 0.0, "states_at_fermi_level_with_spin_orbit_per_eV_per_atom": 0.3, "dimensions_of_bonding": 3, "is_polar": false, "nearest_neighbours_Å": {"Pt–Ga": 2.74, "Pt–Pt": 2.74, "Pt–Bi": 2.81}, "neighbours": {"Pt1": "8 Pt at 2.74 Å and 4 Ga at 2.81 Å [cuboctahedron]", "Pt2": "6 Pt (2 at 2.74 and 4 at 2.81 Å), 2 Ga at 2.74 Å and 2 Bi at 2.81 Å", "Ga": "12 Pt (8 at 2.74 and 4 at 2.81 Å) [cuboctahedron]", "Bi": "8 Pt at 2.81 Å [distorted cube]"}, "shortest_distances_of_other_pairs_Å": {"Ga–Ga": 3.97, "Bi–Bi": 3.97}, "lowest_mixture_of_other_formulas": [{"formula": "Pt3Ga", "space_group": "P4/mbm", "share_of_atoms": 0.571, "formation_energy_eV_per_atom": -0.48, "structure_is_from": "the Materials Project"}, {"formula": "PtBi", "space_group": "P6_3/mmc", "share_of_atoms": 0.286, "formation_energy_eV_per_atom": -0.277, "structure_is_from": "the Materials Project"}, {"formula": "Pt", "share_of_atoms": 0.143}], "energy_above_that_mixture_meV_per_atom": 84}, "notes_on_the_results": {"notes": ["The relaxed crystal is itself among the listed phases, one built by analogy with a form of Pt₅GaP.", "No lower state came from starting with parallel spins."]}, "run_times": {"relaxation_and_ground_state": ["The learned potential PET-MAD, first guess at the structure, which DFT may not use (7 atoms): 11 s on 4 vCPUs (Intel Xeon).", "r²SCAN single point, 5 runs (7 atoms): from 14 s (294 k-points, light settings) to 34 s (810 k-points) on 4 vCPUs (Intel Xeon), summing to 1.9 min.", "r²SCAN relaxation (7 atoms, 294 k-points, 6 steps): 31 s on 4 vCPUs (Intel Xeon).", "r²SCAN single point with band energies (7 atoms, 384 k-points, bands at 186 k-points): 41 s on 4 vCPUs (Intel Xeon).", "r²SCAN single point with density of states (7 atoms, 144 k-points, 1,152-point k-mesh for the density of states): 34 s on 4 vCPUs (Intel Xeon).", "r²SCAN+SOC single point with density of states (7 atoms, 144 k-points, 1,152-point k-mesh for the density of states): 15 s on 16 vCPUs (AMD EPYC).", "Together these used 19 vCPU-minutes."]}}